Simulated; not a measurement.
{"formula": "ScFe2B2", "space_group": "I4/mmm", "property": "orbital make-up of the electronic states", "method": {"name": "r²SCAN, with Löwdin's projections of the states", "program": "our DFT code", "known_error": "In our tests on 61 crystals, our DFT code and VASP agreed within 0.05 eV on a centre and 1 point on a share nine times in ten, but another choice of orbitals often changes a share by 10 to 60% of itself, and typically moves a centre by 0.1 eV, or by 0.3 for an early metal's d and 0.7 for a metal's p."}, "notes": ["Our DFT code projects the states on free atoms' orbitals, made orthogonal by Löwdin's method, and our own script averages over energy, so counts and shares are approximate.", "A shell's centre is the mean energy of the middle 80% of its filled states, over all its element's atoms, and its marks are the means around their 10% and 90% points. Its count includes its share of the bonds, so a formally empty shell has one too.", "Energies are from the Fermi level, and states are counted down to −12 eV, or −17 for Sc 3d and B 2p. A shell may have gaps between its marks, so its centre is a mean and needn't be a level. Weight in a distant band can pull a mark far out, and the centre too.", "Densities of states are of both spins, and are converged to about 5%, except beside narrow peaks and in dips. Those at the Fermi level are averaged over about 0.1 eV, so beside a steep edge they take in its tail.", "The rest of the states lies in shells that aren't named, such as most elements' outer s, or in no orbital, as between the atoms. Most metals' empty p shells aren't projected on, so their neighbours' counts and shares take in part of that weight.", "The d shell of Sc is wide enough to take in part of the neighbours' states, so its weight in the filled states and at the Fermi level can be too high.", "The remaining notes are on the crystal's structure and ground state.", "r²SCAN puts the magnetic metals Cr, Fe and Co too low in energy beside many of their compounds, so one that has been made can seem unstable, most of all where that element is among its competing phases.", "r²SCAN can give a metal moments that are too large, or that the real one lacks, and can choose the wrong order."], "caution": "The crystal's structure or ground state is in some doubt; see the notes after the results.", "structure": {"cell": {"a": 3.377, "c": 9.128}, "sites": [["Sc", "2a", 0, 0, 0], ["Fe", "4d", 0, 0.5, 0.25], ["B", "4e", 0, 0, 0.3994]], "relaxed_in": "r²SCAN", "starting_structure": "a calculated one from the Open Quantum Materials Database"}, "values": {"filled_shells": {"Sc 3d": {"electrons_per_atom": 1.9, "centre_eV": -2.87, "lower_mark_eV": -7.5, "upper_mark_eV": -0.6}, "Fe 3d": {"electrons_per_atom": 6.7, "centre_eV": -2.67, "lower_mark_eV": -4.9, "upper_mark_eV": -1.0}, "B 2p": {"electrons_per_atom": 2.7, "centre_eV": -3.57, "lower_mark_eV": -6.7, "upper_mark_eV": -1.1}}, "states_at_the_fermi_level_per_eV_per_atom": 0.36, "mean_states_per_eV_per_atom_in_ranges_from_the_fermi_level": {"−1.5 to 0 eV": 0.55, "−0.3 to 0 eV": 0.35, "0 to 0.3 eV": 0.36, "0 to 1.5 eV": 0.62}, "shares_at_the_fermi_level_percent": {"Fe 3d": 46, "B 2p": 26, "Sc 3d": 20, "the rest": 7}, "states_at_the_fermi_level_per_eV_per_atom_of_its_element": {"Sc 3d": 0.37, "Fe 3d": 0.41, "B 2p": 0.23}}, "ground_state": {"method": "r²SCAN", "program": "our DFT code", "energy_above_hull_meV_per_atom": 61, "magnetic_order": "ferromagnetic", "kind_of_order_is_decided_in_this_method": false}, "notes_on_the_results": {"notes": ["Within 1.5 eV of the Fermi level the density of states, per eV and atom and averaged over about 0.1 eV, is highest (1.05) at +1.30 eV. Within 1.5 eV of the Fermi level it is lowest (0.35) at +0.30 eV.", "The remaining notes are on the crystal's structure and ground state.", "The magnetic order is undecided, since the lowest states are too close to rank with confidence."]}, "run_times": {"this_property": ["Our DFT code, r²SCAN single point with density of states (5 atoms, 11×11×11 k-mesh, 21×21×21 k-mesh for the density of states, spin-polarised): 24 s on 16 vCPUs (Intel Xeon)."]}}